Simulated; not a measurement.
{"material": "amorphous Ti₅₄Si₄₆ oxide", "family": "optical oxide films and glasses", "design": {"base": "Ti", "second": "Si", "second_percent": 46, "third": null, "third_percent": 0, "fourth": null, "fourth_percent": 0}, "nominal_atomic_percent": {"O": 66.67, "Si": 15.33, "Ti": 18.0}, "method": "One cell of this glass, which learned potentials quenched from the melt and DFT then relaxed. One cell's values scatter about the glass's. Springs kept the hot anions from pairing. So fast a quench leaves more disorder than a real glass has, and the composition may really crystallise or unmix. VASP then calculated the cells in r²SCAN+rVV10 at one k-point, without spin. A cell counts as relaxed if no force is over 0.15 eV/Å. A learned potential proposes how the ions follow a strain or a field, and directions in which it slides are pinned. That can leave one cell's modulus a fifth too high. The moduli are Voigt's averages, an upper bound. Neighbours are counted within 1.32 times the cation's usual distance to its three nearest anions, and their means are over the cations. The mean bond length averages each kind of bond's median. The formation energy is from the elements' crystals and molecules, whose runs had their own cutoff and k-meshes, with no correction. The electrons' responses are plain r²SCAN's. The spectrum is of independent electrons on a finer mesh, with the empty bands raised by HSE06's shift. Tauc's line is fitted where α is 30,000 to 200,000 per cm, and no gap is given where it ends well below the cells' lowest transitions. The index is at 633 nm, from ε∞ in a finite field, with that spectrum's dispersion.", "check_against_measurements": {"summary": "Against measurements on dense films and bulk glasses of oxides and oxynitrides, this method's mean error, and its root-mean-square error in a change, were: density 1% low and 5% (45 cases); Young's modulus 18% low and 21% (29 cases); index 1% high and 3% (34 cases); dielectric constant κ 3% low and 37% (76 cases); Tauc gap 13% low and 23% (31 cases, and 1 with no value). Over amorphous materials of all sorts, they were 1% high and 2% for 50 bond lengths, and 1% high and 13% for 53 coordination numbers. No formation energy or thermal conductivity was compared.", "properties": {"density": {"bar": "met", "least_change_taken_as_resolved": "12%"}, "Young's modulus": {"bar": "missed, with an error in a change of 21% (23% among films), against a bar of 11% and 64% for predicting no change", "least_change_taken_as_resolved": "26%"}, "refractive index": {"bar": "missed, with an error in a change of 4.1% among films, against a bar of 3.5% and 19% for predicting no change", "least_change_taken_as_resolved": "7%"}, "dielectric constant κ": {"bar": "missed, with an error in a change of 37% (45% among films), against a bar of 15% and 90% for predicting no change", "least_change_taken_as_resolved": "57%"}, "Tauc gap": {"bar": "missed, with an error in a change of 23%, against a bar of 9% and 39% for predicting no change", "least_change_taken_as_resolved": "26%"}, "mean bond length": {"bar": "missed, with an error in a change of 2.7% among films, against a bar of 2% and 22% for predicting no change", "least_change_taken_as_resolved": "4%"}, "mean coordination number": {"bar": "missed, with an error in a change of 13% (15% among films), against a bar of 10% and 69% for predicting no change", "least_change_taken_as_resolved": "17%"}}}, "atoms_in_the_cell": {"O": 66, "Si": 15, "Ti": 18}, "density_g_per_cm3": 2.998, "mean_coordination": 4.606, "mean_bond_length_angstrom": 1.787, "formation_energy_ev_per_atom": -3.094, "static_dielectric_constant": 9.811, "refractive_index": 1.893, "tauc_gap_ev": 4.275, "electronic_dielectric_constant": 3.438, "hse06_gap_between_levels_at_gamma_ev": 4.15, "failures": ["It gave no elastic constants. They came out unstable, which this method's noise can cause."], "structure_from_the_learned_potential": {"cubic_cell_side_angstrom": 10.857, "positions_angstrom": {"O": [[2.77, 2.919, 6.171], [1.266, 7.632, 9.963], [9.894, 7.005, 0.497], [9.515, 0.187, 5.67], [0.032, 6.958, 7.204], [2.781, 10.071, 1.68], [2.183, 8.339, 5.755], [3.847, 10.017, 7.457], [1.223, 0.574, 6.158], [5.393, 5.703, 9.399], [10.284, 2.154, 7.21], [7.151, 4.689, 3.906], [5.392, 10.579, 1.373], [4.623, 4.2, 7.446], [0.346, 4.804, 5.714], [5.278, 2.345, 2.639], [3.536, 4.127, 4.167], [0.476, 3.876, 10.074], [9.385, 4.473, 0.942], [9.089, 2.753, 9.902], [3.66, 0.349, 5.133], [5.784, 3.363, 10.786], [2.56, 1.901, 3.214], [7.721, 9.575, 0.231], [5.765, 6.853, 6.762], [6.99, 0.879, 6.249], [0.367, 9.252, 0.936], [3.946, 8.495, 3.939], [10.737, 2.272, 1.255], [7.294, 10.181, 2.799], [2.674, 3.72, 0.644], [6.107, 8.159, 9.834], [7.695, 1.854, 3.973], [6.186, 9.84, 8.186], [3.531, 7.551, 8.342], [1.149, 4.037, 2.941], [7.745, 1.74, 1.197], [2.521, 5.47, 9.615], [9.04, 6.201, 2.835], [7.207, 7.318, 4.38], [3.903, 7.194, 0.244], [10.755, 2.199, 4.537], [8.055, 7.646, 8.12], [8.865, 6.12, 5.622], [9.765, 8.907, 9.591], [4.508, 4.654, 1.918], [5.534, 2.819, 5.092], [2.277, 6.269, 4.037], [8.052, 3.287, 6.188], [6.026, 8.066, 1.778], [5.036, 6.143, 3.734], [1.388, 9.368, 7.817], [7.368, 6.099, 0.684], [6.269, 0.829, 9.97], [0.583, 0.195, 2.823], [3.825, 9.895, 10.172], [9.487, 4.835, 7.83], [2.706, 5.804, 6.725], [7.19, 2.473, 8.413], [8.417, 10.679, 8.111], [1.772, 6.205, 1.256], [4.569, 1.626, 7.732], [3.681, 1.389, 0.439], [2.652, 3.005, 8.855], [7.671, 9.209, 5.958], [1.373, 8.59, 3.268]], "Si": [[3.649, 2.933, 7.582], [2.065, 3.957, 10.009], [8.891, 5.971, 1.208], [10.16, 3.298, 0.176], [10.17, 5.652, 6.618], [8.103, 5.974, 4.107], [6.683, 9.532, 1.439], [7.069, 2.326, 5.381], [8.228, 10.607, 6.497], [10.686, 1.299, 5.876], [1.264, 9.773, 2.164], [10.709, 8.222, 10.681], [2.458, 7.884, 4.206], [2.428, 6.695, 10.717], [3.886, 10.69, 0.703]], "Ti": [[4.548, 5.962, 7.82], [8.921, 3.115, 7.851], [4.425, 2.947, 1.002], [2.154, 4.802, 5.426], [6.859, 1.144, 2.566], [2.481, 4.966, 2.418], [5.554, 7.744, 3.559], [7.196, 2.313, 10.351], [1.658, 7.714, 7.658], [3.667, 2.016, 4.601], [5.739, 6.731, 10.835], [7.959, 9.172, 9.264], [0.71, 2.027, 2.911], [7.458, 7.491, 6.491], [5.33, 4.282, 3.576], [2.516, 10.181, 6.322], [4.591, 9.047, 8.819], [6.145, 0.865, 8.16]]}}, "structure_relaxed_by_dft": {"cubic_cell_side_angstrom": 10.901, "positions_angstrom": {"O": [[2.746, 2.943, 6.201], [1.305, 7.661, 10.047], [9.994, 6.967, 0.539], [9.533, 0.211, 5.683], [0.041, 6.989, 7.228], [2.809, 10.015, 1.62], [2.203, 8.372, 5.814], [3.93, 10.027, 7.436], [1.194, 0.557, 6.274], [5.434, 5.727, 9.42], [10.288, 2.198, 7.212], [7.14, 4.693, 3.97], [5.396, 10.615, 1.346], [4.619, 4.21, 7.473], [0.33, 4.839, 5.734], [5.318, 2.355, 2.639], [3.577, 4.177, 4.238], [0.456, 3.945, 10.13], [9.389, 4.458, 0.975], [9.108, 2.782, 9.932], [3.577, 0.343, 5.148], [5.755, 3.373, 10.822], [2.62, 1.973, 3.203], [7.732, 9.673, 0.185], [5.768, 6.9, 6.801], [7.017, 0.885, 6.308], [0.348, 9.246, 0.996], [3.987, 8.502, 3.993], [10.806, 2.295, 1.241], [7.317, 10.268, 2.771], [2.663, 3.718, 0.645], [6.181, 8.188, 9.816], [7.725, 1.875, 4.007], [6.246, 9.924, 8.229], [3.556, 7.571, 8.359], [1.164, 4.066, 2.965], [7.77, 1.779, 1.186], [2.548, 5.506, 9.686], [9.024, 6.209, 2.854], [7.183, 7.318, 4.399], [3.979, 7.259, 0.198], [10.877, 2.177, 4.553], [8.101, 7.705, 8.098], [8.888, 6.16, 5.637], [9.821, 8.869, 9.674], [4.462, 4.594, 1.939], [5.528, 2.778, 5.119], [2.304, 6.3, 4.101], [8.026, 3.316, 6.237], [6.088, 8.124, 1.745], [5.058, 6.154, 3.573], [1.448, 9.381, 7.9], [7.429, 6.146, 0.649], [6.245, 0.872, 10.02], [0.683, 0.222, 2.797], [3.886, 9.947, 10.148], [9.498, 4.873, 7.847], [2.686, 5.818, 6.792], [7.201, 2.456, 8.452], [8.526, 10.657, 8.125], [1.886, 6.269, 1.311], [4.521, 1.633, 7.766], [3.641, 1.363, 0.45], [2.621, 3.052, 8.887], [7.668, 9.263, 5.942], [1.414, 8.651, 3.326]], "Si": [[3.62, 2.958, 7.617], [2.052, 3.995, 10.063], [8.934, 5.972, 1.225], [10.186, 3.316, 0.17], [10.193, 5.693, 6.638], [8.101, 5.981, 4.138], [6.711, 9.607, 1.41], [7.078, 2.324, 5.418], [8.253, 10.643, 6.52], [10.724, 1.304, 5.91], [1.3, 9.789, 2.174], [10.778, 8.207, 10.77], [2.486, 7.915, 4.261], [2.492, 6.739, 10.785], [3.897, 10.704, 0.666]], "Ti": [[4.57, 5.981, 7.855], [8.934, 3.15, 7.879], [4.407, 2.918, 1.003], [2.145, 4.831, 5.474], [6.906, 1.185, 2.577], [2.521, 4.985, 2.463], [5.573, 7.763, 3.512], [7.192, 2.345, 10.388], [1.679, 7.712, 7.71], [3.658, 2.013, 4.647], [5.81, 6.779, 10.834], [8.046, 9.202, 9.285], [0.75, 2.053, 2.899], [7.462, 7.545, 6.493], [5.329, 4.261, 3.592], [2.505, 10.209, 6.407], [4.654, 9.068, 8.818], [6.109, 0.887, 8.205]]}}, "run_times": ["melt and quench on the learned potential PET-MAD-S 1.6 (with VASP's single points, to correct its pressure), 6 runs (99 to 102 atoms): 6,993 to 8,351 s each on 4 vCPUs (AMD EPYC).", "r²SCAN+rVV10 relaxation in VASP, 6 runs (99 to 102 atoms): 423 to 2,712 s each on 16 vCPUs (AMD EPYC, Intel Xeon).", "r²SCAN response to a field in VASP, 4 runs (99 to 102 atoms): 968 to 2,473 s each on 16 vCPUs (AMD EPYC, Intel Xeon).", "r²SCAN response to a field in VASP (again, by damped steps, as the Born charges had missed their sum rule) (99 atoms): 2,591 s on 16 vCPUs (AMD EPYC).", "r²SCAN+rVV10 force constants in VASP, 4 runs (99 to 102 atoms): 615 to 2,244 s each on 16 vCPUs (AMD EPYC, Intel Xeon).", "r²SCAN+rVV10 elastic constants in VASP, with no result: 1,376 s on 16 vCPUs (AMD EPYC).", "HSE06 levels in VASP, 4 runs (99 to 102 atoms): 164 to 262 s each on 16 vCPUs (AMD EPYC, Intel Xeon).", "r²SCAN optical spectrum in VASP, 4 runs (99 to 102 atoms): 568 to 1,142 s each on 16 vCPUs (AMD EPYC, Intel Xeon).", "r²SCAN+rVV10 elastic constants in VASP, 5 runs (99 to 102 atoms): 945 to 2,068 s each on 16 vCPUs (AMD EPYC, Intel Xeon)."]}